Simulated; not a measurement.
{"formula": "KBC9N3F5", "space_group": "P2_1/c", "property": "orbital make-up of the electronic states", "method": {"name": "r²SCAN, with Löwdin's projections of the states", "program": "our DFT code", "known_error": "In our tests on 61 crystals, our DFT code and VASP agreed within 0.05 eV on a centre and 1 point on a share nine times in ten, but another choice of orbitals often changes a share by 10 to 60% of itself, and typically moves a centre by 0.1 eV, or by 0.3 for an early metal's d and 0.7 for a metal's p."}, "notes": ["Our DFT code projects the states on free atoms' orbitals, made orthogonal by Löwdin's method, and our own script averages over energy, so counts and shares are approximate.", "A shell's centre is the mean energy of the middle 80% of its filled states, over all its element's atoms, and its marks are the means around their 10% and 90% points. Its count includes its share of the bonds, so a formally empty shell has one too.", "Energies are from the valence-band top, and states are counted down to −12 eV, or −17 for K 3p. A shell may have gaps between its marks, so its centre is a mean and needn't be a level. Weight in a distant band can pull a mark far out, and the centre too.", "The shares of the highest filled and the lowest empty state are means over any states that are degenerate with them. Those within 0.3 eV can differ, since a flatter band nearby can outweigh that state.", "The rest of the states lies in shells that aren't named, such as most elements' outer s, or in no orbital, as between the atoms. At the lowest empty state it is so large that the named shells are a poor description. Most metals' empty p shells aren't projected on, so their neighbours' counts and shares take in part of that weight.", "The remaining notes are on the crystal's structure and ground state.", "The gap in r²SCAN is typically 20 to 30% too narrow, by our tests."], "caution": "Some of these results are doubtful; see the notes after them.", "values": {"filled_shells": {"K 3p": {"electrons_per_atom": 6.0, "centre_eV": -11.62, "lower_mark_eV": -11.7, "upper_mark_eV": -11.5}, "B 2p": {"electrons_per_atom": 2.2, "centre_eV": -5.68, "lower_mark_eV": -7.9, "upper_mark_eV": -2.6}, "C 2p": {"electrons_per_atom": 2.4, "centre_eV": -4.92, "lower_mark_eV": -10.0, "upper_mark_eV": -0.7}, "N 2p": {"electrons_per_atom": 3.6, "centre_eV": -2.91, "lower_mark_eV": -4.0, "upper_mark_eV": -2.2}, "F 2p": {"electrons_per_atom": 5.3, "centre_eV": -5.87, "lower_mark_eV": -9.1, "upper_mark_eV": -3.0}}, "shares_within_0.3_eV_of_the_valence_band_top_percent": {"C 2p": 72, "F 2p": 26, "the rest": 2}, "shares_within_0.3_eV_of_the_conduction_band_bottom_percent": {"C 2p": 69, "F 2p": 7, "N 2p": 7, "B 2p": 2, "the rest": 15}, "shares_of_the_highest_filled_state_percent": {"C 2p": 67, "F 2p": 31, "the rest": 1}, "shares_of_the_lowest_empty_state_percent": {"C 2p": 35, "F 2p": 12, "N 2p": 8, "B 2p": 1, "the rest": 44}}, "structure": {"cell": {"a": 11.896, "b": 12.887, "c": 7.586, "beta": 104.49}, "sites": [["K", "4e", 0.0702, 0.1613, 0.0228], ["B", "4e", 0.2012, 0.5491, 0.0796], ["C", "4e", 0.1192, 0.6269, 0.1529], ["C", "4e", 0.1525, 0.543, 0.8649], ["C", "4e", 0.1812, 0.0633, 0.6544], ["C", "4e", 0.3357, 0.5847, 0.1508], ["C", "4e", 0.3833, 0.5947, 0.3371], ["C", "4e", 0.4108, 0.6044, 0.0409], ["C", "4e", 0.4296, 0.1387, 0.2023], ["C", "4e", 0.4733, 0.1302, 0.3887], ["C", "4e", 0.498, 0.622, 0.4123], ["N", "4e", 0.0596, 0.6825, 0.2072], ["N", "4e", 0.11, 0.5349, 0.7112], ["N", "4e", 0.1635, 0.1446, 0.7053], ["F", "4e", 0.3184, 0.1625, 0.1338], ["F", "4e", 0.3171, 0.5754, 0.4528], ["F", "4e", 0.3744, 0.5977, 0.8595], ["F", "4e", 0.4033, 0.1462, 0.4986], ["F", "4e", 0.4605, 0.1305, 0.908]], "relaxed_in": "r²SCAN", "starting_structure": "a measured one from the Crystallography Open Database"}, "ground_state": {"method": "r²SCAN", "program": "our DFT code", "energy_above_hull_meV_per_atom": 623, "magnetic_order": "none"}, "notes_on_the_results": {"notes": ["What a shell has below the lowest energy that is counted, as in the 2s bands of N, O and F, is left out, so its count can be short. That limit may run through a band here, so the marks and centres of C 2p may depend on it.", "The highest energy at which K 3p holds most of the states is −11.55 eV, with no empty range between that and the next filled states."]}, "run_times": {"this_property": ["Our DFT code, r²SCAN single point with density of states (76 atoms, 36 k-points, 200-point k-mesh for the density of states): 4.8 min on 16 vCPUs (AMD EPYC)."]}}